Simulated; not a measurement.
{"formula": "Mg4TiN4", "space_group": "P-1", "property": "point defect", "of": {"defect": "Mg on Ti's site"}, "method": {"name": "HSE06 supercell at one k-point, with the atoms held where r²SCAN left them after a search in PBEsol, and corrected for its size", "program": "VASP 6.6.1, with our DFT code for the band gap and the permittivities, and pydefect 0.10.1 for the correction"}, "notes": ["Charges from +4 to −2 were calculated, in a supercell of 72 atoms whose images lie 10.2 Å apart. There, at one mean-value k-point, away from Γ, VASP relaxed 31 defect structures with PBEsol, and then, with r²SCAN, the best at each charge that the defect held. A relaxation stops, often at its first step in the second functional, once it is predicted to gain under 4 meV more in the first or 8 meV in the second, and that gain is counted. One that runs out of steps may have up to 50 meV left. The size correction (after Kumagai and Oba) uses a static permittivity of 11.7 to 13.0 by axis.", "Each charge's spin was chosen at a k-point that splits degenerate levels, and in PBEsol unless another came close there, so a higher one may be the true one. This Mg has no valence electron left to give once the defect's charge is −2, so at 0 the further holes are on the host's atoms. Only the nearest neighbours are listed, so longer bonds may be left out.", "The remaining notes are on the crystal's structure and ground state.", "The gap in r²SCAN is typically 20 to 30% too narrow, by our tests."], "caution": "Some of these results are doubtful; see the notes after them.", "structure": {"cell": {"a": 5.424, "b": 5.443, "c": 8.218, "alpha": 70.68, "beta": 83.59, "gamma": 68.87}, "sites": [["Mg", "2i", 0.2267, 0.3235, 0.2957], ["Mg", "2i", 0.2366, 0.5549, 0.9259], ["Mg", "2i", 0.242, 0.9793, 0.0867], ["Mg", "2i", 0.2548, 0.7401, 0.5028], ["Ti", "2i", 0.2222, 0.1072, 0.7301], ["N", "2i", 0.0063, 0.9148, 0.696], ["N", "2i", 0.01, 0.309, 0.8792], ["N", "2i", 0.3404, 0.3196, 0.5267], ["N", "2i", 0.4929, 0.8088, 0.8915]], "relaxed_in": "r²SCAN", "starting_structure": "a calculated one from the Materials Project"}, "values": {"host_band_gap_eV": 2.78, "stable_charges": null, "transition_levels": [{"charges": "+2/+1", "above_valence_band_eV": null, "below_conduction_band_eV": null}, {"charges": "+1/0", "above_valence_band_eV": null, "below_conduction_band_eV": null}, {"charges": "0/-1", "above_valence_band_eV": 1.0, "below_conduction_band_eV": 1.79}, {"charges": "-1/-2", "above_valence_band_eV": 1.59, "below_conduction_band_eV": 1.2}]}, "ground_state": {"method": "r²SCAN", "program": "our DFT code", "energy_above_hull_meV_per_atom": 34, "magnetic_order": "none"}, "notes_on_the_results": {"notes": ["VASP then ran HSE06 on eight of the defect's structures and on the perfect cell, with the atoms held. Those are the states that were stable in r²SCAN or might become so, and the hybrid hasn't tested any other charge. The valence-band top is the perfect cell's highest level, moved by r²SCAN's step from its k-point to the true top, and the gap of 2.8 eV is HSE06's by our DFT code.", "The study in r²SCAN has these doubts. At a charge of +1, but for the move of the valence-band top to HSE06's, holes are bound hardly more deeply than in the perfect crystal, if at all, and may lie on the host. So that charge isn't counted. Whether a charge more positive than 0 is stable isn't known, since that turns on an energy that this method can't give. The hybrid ran only on its structures, so a level beside a charge of +1 isn't settled here either.", "As the Fermi level rises through the gap, the defect's charge seems to go from +2 to +1, then 0, then −1, then −2. (+2/+1) isn't settled, and came out 0.43 eV above the valence-band top and 2.35 eV below the conduction-band bottom. (+1/0) isn't settled, and came out 0.89 eV above the valence-band top and 1.89 eV below the conduction-band bottom. (0/−1) lies 1.00 eV above the valence-band top and 1.79 eV below the conduction-band bottom. (−1/−2) lies 1.59 eV above the valence-band top and 1.20 eV below the conduction-band bottom.", "Counting from the valence-band top, the study from r²SCAN's energies, in the same gap, has (+2/+1) at 0.47 eV; (+1/0) at 0.84 eV; (0/−1) at 0.89 eV; (−1/−2) at 1.69 eV. Not all of that study's levels are settled.", "At a charge of −2, it has 4 N at 1.99 to 2.13 Å, where Ti had 4 N at 1.89 to 1.96 Å. At a charge of −1, with one unpaired electron and 60% of the atoms' spin on one N, it has 4 N at 2.03 to 2.09 Å, where Ti had 4 N at 1.89 to 1.96 Å. At a charge of 0, it has 4 N at 2.04 to 2.34 Å, where Ti had 4 N at 1.89 to 1.96 Å, and one N atom has moved 0.7 Å away from the defect's site. At a charge of +1, with one unpaired electron and 83% of the atoms' spin on two N, it has 3 N at 2.02 to 2.06 Å, where Ti had 4 N at 1.89 to 1.96 Å (of which 1 N is now 2.58 Å away), and one N atom has moved 0.9 Å away from the defect's site, and two N have formed a bond of 1.46 Å. At a charge of +2, with two unpaired electrons and 84% of the atoms' spin on two N, it has 3 N at 2.00 to 2.02 Å, where Ti had 4 N at 1.89 to 1.96 Å (of which 1 N is now 2.85 Å away), and one N atom has moved 1.0 Å away from the defect's site, and two N have formed a bond of 1.34 Å.", "At a charge of +2, HSE06 leaves a force of 2.1 eV/Å, net of any in the perfect cell, on an atom, so that state might gain up to some tenths of an eV by relaxing.", "HSE06 often makes so wide a gap too narrow, by a few tenths of an eV or, in the widest, by over 2 eV, so levels may lie further from one edge or both than is given, and one just inside the true gap may be missed."], "on_the_method": {"known_error": "This sort of defect wasn't checked systematically, but donors' levels deeper than 0.1 eV were 0.3 eV from measured ones on average, and anion vacancies' 0.5 eV."}}, "run_times": {"this_property": ["Our DFT code, r²SCAN single point (18 atoms, 60 k-points): 14 s on 4 vCPUs (Intel Xeon 6975P-C).", "Our DFT code, HSE06 single point with band energies (18 atoms, 60 k-points, bands at 1 k-point): 93 s on 16 vCPUs (Intel Xeon).", "Our DFT code, r²SCAN single point with band energies (18 atoms, 120 k-points, bands at 4 k-points): 26 s on 4 vCPUs (Intel Xeon Platinum 8488C).", "Our DFT code, r²SCAN DFPT Γ-point phonons, permittivity and Born charges with their ground state (18 atoms, 75 k-points, further k-points of its own for the field's response): 61 s on 16 vCPUs (AMD EPYC).", "pydefect, finite-size charge corrections, 44 runs: 1 to 4 s each on 4 vCPUs, summing to 1.9 min.", "Its runs, timed or not, include those on the perfect crystal, and the semilocal search for the defect's structures."]}}